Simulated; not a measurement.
{"formula": "Ba2CuTeO6", "space_group": "C2/m", "property": "relaxed structure and ground state", "method": {"name": "PBE", "program": "VASP 6.6.1", "in_general": "The crystal is relaxed with density functional theory in VASP, a plane-wave PAW code, using PBE, a GGA functional, with spin. DFT starts from a learned potential's guess (PET-MAD or PET-OMat) where that lies near the starting structure, and from the starting structure too where the guess goes far. A few collinear magnetic orders are tried wherever a moment survives, and the relaxation keeps the starting symmetry unless such an order lowers it. All this is at 0 K, for perfectly ordered crystals, without zero-point energy, spin–orbit coupling, a Hubbard U or long-range dispersion forces. VASP gives the energies, forces and stresses, and our own optimiser moves the atoms and the cell, with the stress corrected for the finite cutoff."}, "structure": {"cell": {"a": 10.751, "b": 5.717, "c": 10.233, "beta": 105.67}, "sites": [["Ba", "4i", 0.1351, 0, 0.3928], ["Ba", "4i", 0.2799, 0, 0.8535], ["Cu", "4i", 0.4168, 0, 0.2133], ["Te", "2a", 0, 0, 0], ["Te", "2d", 0, 0.5, 0.5], ["O", "4i", 0.1547, 0, 0.1492], ["O", "4i", 0.3592, 0, 0.5881], ["O", "8j", 0.086, 0.246, 0.9168], ["O", "8j", 0.0896, 0.2689, 0.6346]], "relaxed_in": "PBE", "starting_structure": "a calculated one from the Open Quantum Materials Database", "before_relaxation": {"space_group": "C2/m", "cell": {"a": 10.242, "b": 5.714, "c": 10.159, "beta": 108.12}, "sites": [["Ba", "4i", 0.1287, 0, 0.3735], ["Ba", "4i", 0.2848, 0, 0.8555], ["Cu", "4i", 0.4066, 0, 0.2169], ["Te", "2a", 0, 0, 0], ["Te", "2d", 0, 0.5, 0.5], ["O", "4i", 0.1859, 0, 0.1251], ["O", "4i", 0.3626, 0, 0.5949], ["O", "8j", 0.0502, 0.2431, 0.8876], ["O", "8j", 0.1046, 0.2678, 0.6326]]}}, "values": {"volume_Å3_per_atom": 15.14, "density_g_per_cm3": 6.16, "formation_energy_eV_per_atom": -1.766, "band_gap_eV": 0.74, "least_direct_gap_eV": 0.85, "magnetic_order": "antiferromagnetic", "net_spin_moment_μB_per_formula_unit": 0.0, "largest_atomic_spin_moment_μB": 0.53}, "notes_on_the_results": {"notes": ["Relaxed Ba₂CuTeO₆: space group C2/m, 20 atoms in the primitive cell, 15.14 Å³ per atom, 6.16 g/cm³", "Neighbours: Ba1 has 8 O at 2.56 to 3.06 Å [2 more O at 3.32 Å]. Ba2 has 9 O at 2.73 to 3.06 Å [2 more O at 3.49 Å]. Cu has 6 O (4 at 1.96 to 2.06 and 2 at 2.70 to 2.72 Å). Te1 and Te2 have 6 O at 1.93 to 2.00 Å [TeO₆ octahedron, angles 85 to 95°]. O1 has 1 Te at 1.93 Å, 3 Ba (1 at 2.56 and 2 at 2.95 Å) and 1 Cu at 2.72 Å. O2 has 1 Te at 1.96 Å, 4 Ba (1 at 2.68, 2 at 2.86 and 1 at 3.06 Å) and 1 Cu at 2.70 Å. O3 has 1 Cu at 1.96 Å, 1 Te at 2.00 Å (Cu–O–Te 152°) and 2 Ba at 2.73 and 2.81 Å. O4 has 1 Te at 1.96 Å, 1 Cu at 2.06 Å (Te–O–Cu 89°) and 3 Ba (1 at 2.81, 1 at 3.01 and 1 at 3.06 Å). The shortest Cu–Te distance is 2.83 Å and Ba–Cu 3.51 Å.", "DFT ends in this structure both from the starting structure and from a learned potential's guess.", "Formation energy: −1.766 eV per atom, from bcc Ba (space group Im-3m), fcc Cu (space group Fm-3m), trigonal Te (space group P3_121) and O₂ molecules.", "Magnetism: antiferromagnetic, with no net moment. Spins are opposed in all of the Cu–Cu pairs at 5.15 Å and in half at 5.62 Å. The moments within atomic spheres, whose radii are about 0.4 of each atom's shortest bond and so grow with it, are Cu ±0.53, O3 ±0.05, O4 ±0.09 μB.", "This is the lowest state found from 13 collinear starts. On the structure relaxed from parallel spins, rougher runs with fewer k-points give the states these energies in meV per Cu, by the share of Cu–Cu pairs that are opposed: this order (all at 5.13 Å, 2/3 at 5.64 Å and all at 5.72 Å), −23; none at 5.13 Å, 2/3 at 5.64 Å and all at 5.72 Å, −21; none at 5.13 Å, 1/3 at 5.64 Å and all at 5.72 Å, −15.0; all at 5.13 Å, 1/3 at 5.64 Å and all at 5.72 Å, −14.8; parallel, 0. With each relaxed and with the full k-points, this state lies 23 meV per Cu below parallel spins. The list leaves out further states, from −11.1 up.", "Band gap (PBE): 0.74 eV, indirect. The least direct gap is 0.85 eV. That is in the zone of the magnetic cell, which is twice as large as the crystal's primitive cell and folds its bands."]}, "run_times": {"this_calculation": ["VASP, PBE single point, 20 runs: from 52 s (20 atoms, 32 k-points, light settings) to 19 min (40 atoms, 50 k-points, spin-polarised) on 32 vCPUs, summing to 83 min.", "The learned potential PET-OMat, finite-difference Hessian to precondition DFT's relaxation, 4 runs: from 12 s (20 atoms) to 14 s (40 atoms) on 4 vCPUs, summing to 53 s.", "VASP, PBE relaxation, 4 runs (spin-polarised): from 2.4 min (20 atoms, 24 k-points, 2 steps) to 16 min (20 atoms, 32 k-points, 8 steps) on 32 vCPUs (AMD EPYC), summing to 45 min.", "VASP, PBE single point with band energies (40 atoms, 50 k-points, bands at 167 k-points, spin-polarised): 73 min on 32 vCPUs (AMD EPYC).", "Together these used 107 vCPU-hours."]}}